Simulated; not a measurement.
{"formula": "CuZn2AlS4", "space_group": "I-42m", "property": "vacancy", "of": {"defect": "Zn vacancy", "ends_as": "Cu on Zn's site beside a vacancy of Cu", "charge": 0}, "method": {"name": "r²SCAN supercell, relaxed in a fixed cell", "program": "dft", "known_error": "In 25 pure metals the vacancy's energy was 0.3 eV from the measured one on average and up to 1.1 eV off, and five vacancies other than O's in compounds with a gap were 0.2 to 1.1 eV too low; no alloy or metallic compound was checked, and of magnetic compounds only two oxides, whose O vacancies were 0.3 and 0.9 eV too high."}, "notes": ["It is in a supercell of 64 atoms that repeats every 10.7 Å.", "In the compound the chemical potential of Zn is at most its element's, and wherever it is lower, the vacancy costs less by as much.", "This functional tends to spread holes that may really be localised, with a distortion and a deep level, and no starting structure was made to localise a single one.", "Only the neutral defect was calculated, though in a crystal with a gap a charged one may cost less.", "The remaining notes are on the crystal's structure and ground state.", "r²SCAN puts Cu's and Ag's filled d levels too high, so such a compound's gap is typically 0.6 to 1.1 eV too narrow, and can close."], "caution": "Some of these results are doubtful; see the notes after them.", "values": {"formation_energy_with_its_atom_put_in_its_element_eV": 2.46, "the_same_with_no_atom_moved_eV": 3.42, "element_as": "hcp Zn (space group P6_3/mmc)", "change_of_net_moment_muB": null}, "structure": {"cell": {"a": 5.343, "c": 10.63}, "sites": [["Cu", "2a", 0, 0, 0], ["Zn", "4d", 0, 0.5, 0.25], ["Al", "2b", 0, 0, 0.5], ["S", "8i", 0.2463, 0.2463, 0.3786]], "relaxed_in": "r²SCAN", "starting_structure": "a calculated one, made by putting other elements into a structure from the Materials Project or the Crystallography Open Database and relaxing it with the learned potential PET-OMat"}, "ground_state": {"method": "r²SCAN", "program": "dft", "energy_above_hull_meV_per_atom": 1, "magnetic_order": "none"}, "notes_on_the_results": {"notes": ["Relaxing moves the nearest atoms: 4 S by 0.03 Å inwards. One Cu atom moves into the empty site and leaves its own, so the defect is an antisite beside a vacancy of Cu. The distances that shorten by 0.4 Å or more, to under 3.6 Å, are 2 Cu–S from 4.42 to 2.31 Å and 1 Cu–S from 5.84 to 2.31 Å.", "It has no moment. A state with 1.8 μB lies 0.07 eV lower in this cell. It was set aside, since it lies higher once each has its estimated correction for band filling. That estimate is rough for such a vacancy, so its moment is unsure. The crystal's gap in r²SCAN is 2.19 eV, and the vacancy leaves 2.0 holes in the valence band or near it. Electrons or holes crowd the band of so small a cell, and an estimate of that, 0.44 eV, has been taken off the energy. Even so, the vacancy's energy can lie 0.5 eV from a lone one's.", "A learned potential (PET-OMat) gave DFT its first guess, and found no other low minimum by pushing the atoms around this vacancy. Two further starting structures for DFT had a new bond between two of the vacancy's anions. Those gave no clearly lower form. The potential also relaxed nearby atoms of other elements into the empty site. Only its lowest result was a further starting structure for DFT, with one Cu moved in from 3.8 Å away. That led to the lowest form. No run began with a new bond between the anions around the site that the Cu left, which might lower the form with the moved Cu. A form with the site still empty could persist behind a barrier, which wasn't calculated. Such a search can miss a still lower form. Also relaxed: the same site from its first guess, 0.51 eV higher (its largest move is Zn's 0.10 Å); the same site from a starting structure with bonded anions, 2.24 eV higher (its largest move is S's 0.79 Å and its shortest new contact is S–S at 2.22 Å). Part of that comparison is only on the relaxation's coarser k-points."]}, "run_times": {"this_property": ["The learned potential PET-OMat, relaxations of a supercell with a vacancy (63 atoms, 1 defect position): 32 s on 16 vCPUs (AMD EPYC).", "r²SCAN relaxation in a fixed cell, 5 runs (63 atoms, 9 k-points): from 20 s (5 steps) to 49 s (spin-polarised, 4 steps) on 16 vCPUs (AMD EPYC), summing to 3.2 min.", "r²SCAN single point, 8 runs (63 atoms): from 15 s (9 k-points) to 49 s (9 k-points, spin-polarised) on 16 vCPUs (AMD EPYC), summing to 4.0 min.", "r²SCAN single point, 2 runs (8 atoms): 7 s (72 k-points) and 8 s (128 k-points) on 4 vCPUs (AMD EPYC).", "r²SCAN relaxation in a fixed cell, 3 runs (9 k-points): from 34 s (63 atoms, 4 steps) to 53 s (64 atoms, 5 steps) on 16 vCPUs (Intel Xeon), summing to 2.3 min.", "r²SCAN single point, 5 runs (63 atoms): from 2.6 min to 9.7 min (both of those: 9 k-points, spin-polarised) on 4 vCPUs (Intel Xeon), summing to 30 min.", "Together these used 4.7 vCPU-hours.", "Its runs, timed or not, include those on the perfect crystal, but not any shared ones behind its element's energy.", "Besides those, the learned potential PET-OMat, relaxations with an atom of another element moved into the empty site: 6 min on 16 vCPUs (AMD EPYC), for 64 vacancies at once."]}}